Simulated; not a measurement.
{"formula": "ZrTiO4", "space_group": "P1", "property": "Seebeck coefficient against doping and temperature", "of": {"carriers": "holes"}, "method": {"name": "Boltzmann equation at a constant relaxation time, on HSE06's bands with spin–orbit coupling, as our own script fitted them to its levels and r²SCAN's", "program": "The DFT code and BoltzTraP2 26.3.1", "known_error": "In our only tests with gaps over 1 eV in r²SCAN, on three oxides and TiCoSb, whose gaps reach 2.2 eV, it fell short of all 14 measured coefficients, typically by a third. Our checks add no k-points between the lines that a note describes, so a value can occasionally be off by several times what they show, above all where many bands cross near an edge, as in a supercell."}, "notes": ["Each mass is that of one parabolic band with as many holes and the same conductivity or Seebeck coefficient.", "The values without an axis are for grains of all orientations side by side. In so low a symmetry the axes are the conductivity's principal ones, which are found anew at each doping and temperature.", "While one sign of carrier conducts, the coefficient depends on how the relaxation time changes with energy, and not on its length. The second set of values has scattering in proportion to the density of states, which in doped crystals missed measurements by more, nearly always falling short, and sometimes had the wrong sign.", "Doping only moves the Fermi level in the static crystal's bands, which is crude at 10²¹ per cm³. Phonon drag and polarons are left out, and whether the crystal can be so doped or so heated isn't calculated.", "The remaining notes are on the crystal's structure and ground state.", "In a wide-gap oxide of Ti, V, Nb, Ta, Mo or W, the gap in r²SCAN is typically 0 to 15% below the measured edge of absorption, by our tests."], "caution": "Some of these results are doubtful; see the notes after them.", "structure": {"cell": {"a": 4.911, "b": 5.388, "c": 10.003, "alpha": 94.71, "beta": 92.35, "gamma": 91.24}, "sites": [["Zr", "1a", 0, 0, 0], ["Zr", "1a", 0.0195, 0.0175, 0.5007], ["Zr", "1a", 0.4355, 0.5023, 0.0041], ["Zr", "1a", 0.9476, 0.5771, 0.7197], ["Ti", "1a", 0.4733, 0.4774, 0.4781], ["Ti", "1a", 0.4937, 0.1166, 0.7422], ["Ti", "1a", 0.521, 0.0763, 0.2339], ["Ti", "1a", 0.9761, 0.5894, 0.2366], ["O", "1a", 0.1769, 0.6933, 0.8917], ["O", "1a", 0.177, 0.332, 0.1395], ["O", "1a", 0.2146, 0.665, 0.3951], ["O", "1a", 0.2295, 0.8802, 0.6532], ["O", "1a", 0.237, 0.3634, 0.6153], ["O", "1a", 0.2344, 0.1975, 0.8783], ["O", "1a", 0.2722, 0.8297, 0.145], ["O", "1a", 0.3112, 0.1639, 0.3842], ["O", "1a", 0.6568, 0.1758, 0.0735], ["O", "1a", 0.6657, 0.4201, 0.8334], ["O", "1a", 0.7102, 0.411, 0.3192], ["O", "1a", 0.7238, 0.2316, 0.594], ["O", "1a", 0.7392, 0.7099, 0.556], ["O", "1a", 0.7397, 0.9183, 0.8191], ["O", "1a", 0.7855, 0.6845, 0.081], ["O", "1a", 0.7993, 0.9164, 0.3145]], "relaxed_in": "r²SCAN", "starting_structure": "a calculated one from the Alexandria database"}, "values": {"net_doping_per_cm3": [1e+18, 1e+19, 1e+20, 1e+21], "seebeck_coefficient_microvolt_per_K": {"300 K": [647, 449, 254, 92], "600 K": [746, 547, 351, 172], "900 K": [810, 612, 414, 226]}, "seebeck_coefficient_with_scattering_by_density_of_states_microvolt_per_K": {"300 K": [601, 404, 212, 48], "600 K": [684, 486, 289, 103], "900 K": [739, 540, 343, 152]}, "seebeck_coefficient_by_axis_microvolt_per_K": {"best conducting": {"300 K": [644, 446, 253, 91], "600 K": [743, 545, 349, 169], "900 K": [809, 610, 413, 225]}, "second": {"300 K": [650, 452, 257, 91], "600 K": [746, 548, 351, 171], "900 K": [808, 610, 412, 224]}, "third": {"300 K": [648, 450, 253, 98], "600 K": [754, 556, 360, 187], "900 K": [819, 620, 423, 235]}}, "conductivity_over_relaxation_time_1e18_per_ohm_m_s": {"300 K": [0.0079, 0.079, 0.77, 6.2], "600 K": [0.0061, 0.06, 0.6, 5.3], "900 K": [0.0048, 0.048, 0.47, 4.4]}, "conductivity_over_relaxation_time_by_axis_1e18_per_ohm_m_s": {"best conducting": {"300 K": [0.013, 0.13, 1.2, 10], "600 K": [0.0097, 0.097, 0.96, 8.4], "900 K": [0.0076, 0.076, 0.75, 6.9]}, "second": {"300 K": [0.0078, 0.078, 0.76, 6.2], "600 K": [0.006, 0.06, 0.6, 5.2], "900 K": [0.0048, 0.048, 0.47, 4.3]}, "third": {"300 K": [0.003, 0.03, 0.29, 2.2], "600 K": [0.0024, 0.024, 0.23, 2.1], "900 K": [0.002, 0.02, 0.2, 1.8]}}, "fermi_level_below_the_valence_band_top_eV": {"300 K": [-0.13, -0.07, -0.01, 0.09], "600 K": [-0.33, -0.21, -0.09, 0.05], "900 K": [-0.55, -0.37, -0.19, 0.0]}, "conductivity_mass_in_electron_masses": {"300 K": [3.6, 3.6, 3.7, 4.6], "600 K": [4.7, 4.7, 4.7, 5.4], "900 K": [5.9, 5.9, 6.0, 6.5]}, "seebeck_mass_in_electron_masses": {"300 K": [3.3, 3.3, 3.3, 3.3], "600 K": [3.5, 3.5, 3.5, 3.7], "900 K": [3.9, 3.9, 3.9, 4.0]}, "highest_power_factor_over_relaxation_time_1e10_W_per_m_K2_s": {"300 K": 6.1, "600 K": 16, "900 K": 22}, "doping_at_that_power_factor_per_cm3": {"300 K": 3e+20, "600 K": 1e+21, "900 K": 1e+21}, "seebeck_coefficient_at_that_power_factor_microvolt_per_K": {"300 K": 164, "600 K": 172, "900 K": 226}, "gap_of_these_bands_eV": 4.41}, "ground_state": {"method": "r²SCAN", "program": "dft", "energy_above_hull_meV_per_atom": 21, "magnetic_order": "none"}, "notes_on_the_results": {"notes": ["The bands are r²SCAN's, corrected by a fit to HSE06's own levels at 40 k-points. Near the edges the fit misses a point that is left out of it by about 3 meV, on average.", "The bands have a gap of 4.41 eV, against a gap of 3.18 eV in r²SCAN with spin–orbit coupling.", "Within 0.3 eV of their top, the valence bands have maxima at the zone-boundary point k = (0, 0, 0.5) (one valley), at a point near k = (0.18, −0.07, 0.47) (one valley, 0.15 eV lower), at the zone-boundary point k = (0, 0, 0.5) (one valley, 0.22 eV lower) and at Γ (one valley, 0.26 eV lower). Here k is in the reciprocal axes of the conventional cell. Valleys with a barrier of under 15 meV between them count as one. Where two bands cross, the interpolation can make the crossing look like a valley.", "The sums count the calculated bands' states within 1.2 eV of the band edges, with BoltzTraP2's limit on the Fermi function's argument (fd._FD_XMAX) set to 60. For the second set, our script finds the mean squared velocity at each energy in bins of 0.005 meV, on up to eight randomly shifted k-meshes.", "BoltzTraP2 interpolated the bands from 626 k-points that symmetry leaves distinct, and misses further points near the edges by about 1 meV. The crystal's lattice planes lie up to 10.0 Å apart, so each k-point near a band edge was put on a line of 12 across the zone, at right angles to those planes. As a check, the sums were repeated with lines of half as many, and with a Fourier series that is smoother from one line to the next, each time with other random shifts. That changes the given tables of Seebeck coefficients and conductivities by 2% or less, with a coefficient's size taken as at least 86 μV/K and at most 500.", "The highest power factor is sought among the dopings of 10¹⁷ to 10²¹ per cm³ that give the coefficient the carriers' own sign, and leave the Fermi level within 0.5 eV of the gap. At 600 and 900 K it is still rising at one of those limits.", "The remaining notes are on the crystal's structure and ground state.", "Another structure of this formula, one from Alexandria in space group P2/c, lies 17 meV per atom below the crystal."]}, "run_times": {"this_property": ["r²SCAN+SOC single point with band energies, 5 runs (24 atoms, 40 k-points): from 29 s (bands at 10 k-points) to 2.2 min (bands at 76 k-points) on 16 vCPUs (Intel Xeon), summing to 6.7 min.", "Gaussian-process model of a hybrid's correction to the bands, 3 runs: 2 to 4 s each on 4 vCPUs (Intel Xeon), summing to 10 s.", "HSE06+SOC single point with band energies, 4 runs (24 atoms, 18 k-points, light settings): from 2.0 min to 2.9 min (both of those: bands at 6 k-points) on 32 vCPUs (Intel Xeon), summing to 9.8 min.", "r²SCAN+SOC single point with band energies, 6 runs (24 atoms, 40 k-points): from 66 s to 2.4 min (both of those: bands at 70 k-points) on 16 vCPUs (Intel Xeon), summing to 9.3 min.", "BoltzTraP2, band interpolation and Boltzmann transport, 3 runs (24 atoms, 46 bands): from 48 s (314 irreducible k-points) to 69 s (626 irreducible k-points) on 4 vCPUs (AMD EPYC), summing to 2.8 min.", "BoltzTraP2, band interpolation and search for valleys (24 atoms, 46 bands, 210 irreducible k-points): 3 s on 4 vCPUs (AMD EPYC).", "Together these used 9.7 vCPU-hours."]}}